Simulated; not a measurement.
{"formula": "NbTe2I2", "space_group": "C2/m", "property": "orbital make-up of the electronic states", "method": {"name": "r²SCAN+rVV10, with Löwdin's projections of the states", "program": "our DFT code", "known_error": "In our tests on 61 crystals, our DFT code and VASP agreed within 0.05 eV on a centre and 1 point on a share nine times in ten, but another choice of orbitals often changes a share by 10 to 60% of itself, and typically moves a centre by 0.1 eV, or by 0.3 for an early metal's d and 0.7 for a metal's p."}, "notes": ["Our DFT code projects the states on free atoms' orbitals, made orthogonal by Löwdin's method, and our own script averages over energy, so counts and shares are approximate.", "A shell's centre is the mean energy of the middle 80% of its filled states, over all its element's atoms, and its marks are the means around their 10% and 90% points. Its count includes its share of the bonds, so a formally empty shell has one too.", "Energies are from the valence-band top, and states are counted down to −17 eV. A shell may have gaps between its marks, so its centre is a mean and needn't be a level. Weight in a distant band can pull a mark far out, and the centre too.", "The shares of the highest filled and the lowest empty state are means over any states that are degenerate with them. Those within 0.3 eV can differ, since a flatter band nearby can outweigh that state.", "The rest of the states lies in shells that aren't named, such as most elements' outer s, or in no orbital, as between the atoms. Most metals' empty p shells aren't projected on, so their neighbours' counts and shares take in part of that weight.", "These states are calculated without spin–orbit coupling, which would split I 5p and Te 5p."], "caution": "The crystal's structure or ground state is in some doubt; see the notes after the results.", "values": {"filled_shells": {"Nb 4d": {"electrons_per_atom": 4.2, "centre_eV": -2.45, "lower_mark_eV": null, "upper_mark_eV": -0.3}, "Te 5s": {"electrons_per_atom": 1.8, "centre_eV": -11.45, "lower_mark_eV": -13.4, "upper_mark_eV": -6.9}, "Te 5p": {"electrons_per_atom": 4.0, "centre_eV": -3.25, "lower_mark_eV": -6.0, "upper_mark_eV": -1.1}, "I 5p": {"electrons_per_atom": 5.2, "centre_eV": -2.74, "lower_mark_eV": -4.7, "upper_mark_eV": -1.1}}, "shares_within_0.3_eV_of_the_valence_band_top_percent": {"Nb 4d": 55, "I 5p": 25, "Te 5p": 17, "the rest": 2}, "shares_within_0.3_eV_of_the_conduction_band_bottom_percent": {"Te 5p": 69, "Nb 4d": 18, "I 5p": 4, "Te 5s": 4, "the rest": 5}, "shares_of_the_highest_filled_state_percent": {"Nb 4d": 63, "I 5p": 22, "Te 5p": 13, "the rest": 2}, "shares_of_the_lowest_empty_state_percent": {"Te 5p": 74, "Nb 4d": 14, "Te 5s": 4, "I 5p": 3, "the rest": 5}}, "structure": {"cell": {"a": 7.287, "b": 12.672, "c": 7.79, "beta": 113.12}, "sites": [["Nb", "4g", 0, 0.1222, 0], ["Te", "4i", 0.1369, 0, 0.3348], ["Te", "4i", 0.3519, 0, 0.1278], ["I", "8j", 0.2201, 0.2105, 0.7701]], "relaxed_in": "r²SCAN+rVV10", "starting_structure": "a calculated one, made by putting other elements into a structure from the Materials Project or the Crystallography Open Database and relaxing it with the learned potential PET-OMat"}, "ground_state": {"method": "r²SCAN+rVV10", "program": "our DFT code", "energy_above_hull_meV_per_atom": 23, "magnetic_order": "none"}, "notes_on_the_results": {"notes": ["Part of Nb 4d lies far down, among the s bands, which pull its lower mark down to −7.1 eV, so that isn't given as a value.", "The remaining notes are on the crystal's structure and ground state.", "At its size, the gap in r²SCAN+rVV10 is typically 20 to 40% too narrow, by our tests, and can be under half the real one."]}, "run_times": {"this_property": ["Our DFT code, r²SCAN+rVV10 single point with density of states (10 atoms, 100 k-points, 800-point k-mesh for the density of states): 44 s on 16 vCPUs (Intel Xeon)."]}}